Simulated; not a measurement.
{"formula": "La3Rh3Ga", "space_group": "Cmcm", "property": "optical response and colour of a metal", "method": {"name": "r²SCAN", "program": "dft", "known_error": "In our tests on 21 metals, its reflectance near 633 nm missed the measured one by 4 percentage points in the median, but by 19 to 28 in copper, TiN and AuAl₂, and in an earlier test by 38 in VN."}, "notes": ["The spectrum is that of independent particles, without local fields or spin–orbit coupling. The free electrons' damping isn't calculated, but taken as 0.1 eV. The transitions between bands are smeared by 0.1 eV, and their lifetimes, which would smooth peaks and dips, are left out.", "A reflectance is a flat surface's at normal incidence, and the colour is that of its mirror reflection in daylight. They and ε are means over polarisations. The film is free-standing and has that mean ε, and the sunlight is AM1.5G. The sphere is far smaller than the wavelength, and a value for a range is a mean over photon energy. The dip is the lowest clear local minimum from 390 to 750 nm, and its place is only rough.", "r²SCAN misplaces the f levels of La, so the transitions from or to them are unreliable.", "The lowest plasmon is taken as the first energy at which ε₁ rises through zero with an ε₂ under 2, or under 5 if that zero is sharp. The strongest peak of energy loss can lie far higher. Over 8 eV ε₁ often grazes zero, so the plasmon can be many eV wide, and another zero could have counted. Its energy hasn't been tested against measurement."], "structure": {"cell": {"a": 4.154, "b": 11.058, "c": 13.818}, "sites": [["La", "4c", 0, 0.0277, 0.25], ["La", "8f", 0, 0.2974, 0.1069], ["Rh", "4c", 0, 0.7509, 0.25], ["Rh", "8f", 0, 0.4209, 0.5857], ["Ga", "4a", 0, 0, 0]], "relaxed_in": "r²SCAN", "starting_structure": "a calculated one from the Alexandria database"}, "values": {"unscreened_plasma_energy_of_free_electrons_eV": 2.57, "least_unscreened_plasma_energy_over_polarisations_eV": 1.96, "polarisation_of_plasmon_and_onset": "along a", "lowest_plasmon_eV": 11.13, "interband_onset_eV": null, "reflectance_percent": {"450 nm": 50, "550 nm": 51, "633 nm": 52, "650 nm": 53}, "permittivity_at_633_nm": {"ε1": 1.3, "ε2": 19}, "dip_in_reflectance": {"wavelength_nm": 400, "reflectance_percent": 49}, "interband_ε2": {"0.5 eV": 100, "0.75 eV": 55, "1 eV": 37, "1.25 eV": 26, "1.5 eV": 20, "2 eV": 19, "3 eV": 15, "5 eV": 7.8}, "colour_CIELAB": {"L*": 77, "a*": 0, "b*": 1, "C*": 1}, "sunlight_absorbed_by_an_opaque_piece_percent": 43, "daylight_through_a_10_nm_film_percent": 24, "width_of_hyperbolic_range_eV": 0.0, "absorption_of_a_small_sphere_in_water_um2_per_um3": {"400 to 700 nm": 14, "700 to 1350 nm": 5.7}, "mean_interband_ε2_from_800_to_2500_nm": 42}, "ground_state": {"method": "r²SCAN", "program": "dft", "energy_above_hull_meV_per_atom": 39, "magnetic_order": "none"}, "notes_on_the_results": {"notes": ["The free electrons' plasma energy is 2.57 eV (3.4 along a, 2.1 along b and 2.0 along c). The plasmon is given for light polarised along a, where the crystal conducts best. That polarisation's ε₁ first rises through zero at 2.12 eV, but with an ε₂ of 17 that is too damped to count as a plasmon. The lowest zero that is sharp, or has little loss, is the plasmon at 11.13 eV.", "For light polarised along a, the ε₂ of the transitions between bands is already over 1 at 0.3 eV, the lowest energy that is looked at, so no onset is given. A clear window, in which it stays under 1 just above the plasmon, is looked for only where the plasmon lies under 5 eV.", "At 633 nm, by axis, ε is −1.7 + 18i along a, 2.1 + 19i along b and 3.6 + 20i along c. Depending on the polarisation, it reflects 54% along a, 51% along b and 51% along c, a contrast of 2 points by the unrounded values.", "The absorption of a small sphere of it in water has no strong, clear peak between 0.5 and 5 eV, but rises to 67 μm² per μm³ by 5 eV. The sphere's plasmon needs ε₁ near −3.5 and a small ε₂.", "From 2.26 eV to 3.43 eV, ε₁ is negative for one polarisation and positive for another, and that is the widest of several such stretches. But to count as hyperbolic it has to be larger in size than ε₂ in both, and no such range is 0.05 eV wide. Within that stretch it comes nearest at 2.95 eV, where ε is 0.14 + 14i along a, 2.1 + 16i along b and −2.2 + 17i along c."]}, "run_times": {"this_property": ["r²SCAN single point with independent-particle optics (14 atoms, 192 k-points, 292 bands, k·p interpolation between the k-points): 7.6 min on 4 vCPUs (AMD EPYC)."]}}